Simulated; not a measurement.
{"formula": "Ti4Nb3Sn", "space_group": "P4/mmm", "property": "magnetocrystalline anisotropy and orbital moments", "method": {"name": "r²SCAN with spin–orbit coupling, in the projected form, by second variation, summed by tetrahedra, without the spins' canting", "program": "dft", "known_error": "On 20 ferromagnetic metals in our tests, given their measured structures and orders, it had the measured easy direction for 16 and the anisotropy constant within a factor of two for 10, but another order can reverse its sign. r²SCAN has no unique form for spins that can tilt. On 60 random magnets with small cells, in the DFT code but with smearing, older PAW data and coarser k-meshes, the spin–orbit part in its multicollinear form, which we trust less, differed from the projected form's by a median of 21%, and had the other sign for 6."}, "notes": ["The anisotropy is for 0 K, and includes the dipolar energy. We haven't tested the orbital moments against measurements.", "The remaining notes are on the crystal's structure and ground state.", "r²SCAN can give a metal moments that are too large, or that the real one lacks, and can choose the wrong order."], "values": {"anisotropy_constant_MJ_per_m3": -0.3, "anisotropy_energy_meV_per_magnetic_atom": -0.066, "easy_plane_at_right_angles_to": "c", "direction_is_clear_of_the_k_point_error": true, "orbital_moments_μB": {"spins along c": {"Ti": -0.02}, "spins along a": {"Ti": -0.022}}}, "structure": {"cell": {"a": 4.646, "c": 6.62}, "sites": [["Ti", "4i", 0, 0.5, 0.2386], ["Nb", "1a", 0, 0, 0], ["Nb", "1b", 0, 0, 0.5], ["Nb", "1c", 0.5, 0.5, 0], ["Sn", "1d", 0.5, 0.5, 0.5]], "relaxed_in": "r²SCAN", "starting_structure": "a calculated one from the Alexandria database"}, "ground_state": {"method": "r²SCAN", "program": "dft", "energy_above_hull_meV_per_atom": 49, "magnetic_order": "antiferromagnetic"}, "notes_on_the_results": {"notes": ["In the calculated order, spins are opposed in all of the Ti–Ti pairs at 3.16 Å and in all at 3.28 Å. The real crystal's pattern can be another.", "Spin–orbit coupling is added to the collinear state by second variation. In r²SCAN the spin moments within atomic spheres are Ti ±0.81 μB.", "The spins lie in the plane at right angles to c. Along c they cost 0.066 meV per magnetic atom more, so K = −0.298 MJ/m³, to within about 0.065 from the k-points and how they are summed.", "In meV per magnetic atom, the energy along a less that along c is made of −0.058 from spin–orbit coupling in second variation with smearing, −0.009 from removing the smearing and +0.000 from the dipolar fields between the atoms (without a sample's shape). Half the change in each element's spin–orbit energy is Ti +0.003, Nb −0.058, Sn −0.003. That splits what two elements cause together equally between them, and would add up to the first part if second order were exact.", "Orbital moments are means over a site's atoms, projected on orthogonalised (Löwdin) atomic orbitals, in second variation, and positive where parallel to the atom's spin.", "The dipolar part is summed over the spin density of the run without spin–orbit coupling. It leaves out each atom's field on itself, taking an atom to be all the points that lie nearest to it.", "In its projected form, r²SCAN sees the spin density only along the direction that is being tested, so a tilt of the spins away from that direction has no exchange field. Symmetry lets the spins cant when they lie along some of these directions. The projected form leaves out the energy of that canting, which can exceed the whole anisotropy, and reverse its sign.", "The finest k-mesh has 6,912 points. The directions' energies are summed on it by tetrahedra, which have no smearing but converge more slowly with the k-mesh. The density, the spin and orbital moments and the elements' shares have a Gaussian smearing of 0.1 eV. The PAW data and the cutoff, of 396 eV, are the defaults of the DFT code."]}, "run_times": {"this_property": ["r²SCAN single point (8 atoms, 256 k-points, spin-polarised): 26 s on 4 vCPUs (Intel Xeon).", "NumPy and SciPy, dipolar sum over the spin density: 4 s on 4 vCPUs (Intel Xeon).", "r²SCAN single point with force-theorem magnetic anisotropy, continued from the converged state, 2 runs (8 atoms, 256 k-points, spin-polarised): 2.9 min (2,048-point k-mesh for the non-self-consistent bands) and 5.4 min (6,912-point k-mesh for the non-self-consistent bands) on 4 vCPUs (Intel Xeon).", "Together these used 35 vCPU-minutes."]}}